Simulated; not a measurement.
{"formula": "Zn2SnSiP4", "space_group": "I-4", "property": "spin–orbit splittings at the band edges", "method": {"name": "r²SCAN with spin–orbit coupling", "program": "dft", "known_error": "In our tests on 11 semiconductors with no atom heavier than tellurium, r²SCAN's split-off energies were typically 5% under the measured ones (in Carrier and Wei, arXiv:cond-mat/0403409), while its gaps are usually too narrow, and its spin splittings have had only one test against measurement (Sakano et al., arXiv:1205.3005)."}, "notes": ["The bands, and so the gap, were made self-consistent with spin–orbit coupling, with no atom moved.", "Coordinates of k are in the reciprocal axes of the conventional cell.", "The remaining notes are on the crystal's structure and ground state.", "The gap in r²SCAN is typically 20 to 30% too narrow, by our tests."], "values": {"r²SCAN_gap_without_the_coupling_eV": 1.47, "r²SCAN_gap_with_the_coupling_eV": 1.44, "valence_top_at": "Γ", "conduction_bottom_at": "zone-boundary point k = (0, 0, 1)", "valence_split_off_energy_eV": 0.073, "valence_spin_splitting_meV": 0, "valence_spin_splitting_coefficient_α_eV_Å": "under 0.05", "conduction_spin_splitting_meV": 0, "conduction_spin_splitting_coefficient_α_eV_Å": "under 0.05"}, "structure": {"cell": {"a": 5.512, "c": 10.902}, "sites": [["Zn", "2a", 0, 0, 0], ["Zn", "2c", 0, 0.5, 0.25], ["Sn", "2b", 0, 0, 0.5], ["Si", "2d", 0, 0.5, 0.75], ["P", "8g", 0.2284, 0.2482, 0.8667]], "relaxed_in": "r²SCAN", "starting_structure": "a calculated one from the Open Quantum Materials Database"}, "ground_state": {"method": "r²SCAN", "program": "dft", "energy_above_hull_meV_per_atom": 9, "magnetic_order": "none"}, "notes_on_the_results": {"notes": ["Without the coupling, the valence edge at Γ has three levels within 75 meV. With it, the second pair of levels there lies 31 meV lower than the first, and the third 117 meV lower. That fits one threefold level which the crystal field has split, with a split-off energy of 73 meV, though the levels' orbitals weren't examined.", "Without the coupling, the conduction edge isn't a threefold level that lies clear of the other bands, so it gets no split-off energy.", "Spins at the valence edge: the band's two branches lie within 1 meV of each other. Near Γ they have no splitting that is linear in k, or one with a coefficient under 0.05 eV Å.", "Spins at the conduction edge: the band's two branches lie within 1 meV of each other. Near the zone-boundary point k = (0, 0, 1) they have no splitting that is linear in k, or one with a coefficient under 0.05 eV Å."]}, "run_times": {"this_property": ["r²SCAN+SOC single point with band energies (8 atoms, 4×4×4 k-mesh, with a search for the band edges): 41 s on 16 vCPUs (AMD EPYC)."]}}